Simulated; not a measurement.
{"step": "SiH3N(CH3)2* → N(CH3)2* + SiH3*", "face": "TaSi₂(10-12)", "about": "Part of a network of reactions for the thermal atomic layer deposition of TaSi2 on itself. The slab was cut from the crystal at rev-vdW-DF2's lattice (a = 4.800, c = 6.586 Å), and is 7.6 Å thick, with its lowest 52% of atoms held and Si outermost. In rev-vdW-DF2 it had the lowest surface energy of 24 endings of 6 low-index faces that aren't polar, each in its smallest cell, at chemical potentials midway between those of the film's equilibria with its two neighbouring solids. In rev-vdW-DF2's tests of this slab with Cl, CO and an adatom, a finer k-mesh than the energies' moved an energy of adsorption by up to 0.009 eV (0.6%), a wider cell (where the site was the same) by 0.01 eV (0.7%), and more held layers by 0.06 eV (3.8%), where the percentages are of those energies' mean size.", "method": "Plane-wave PAW DFT in our DFT code. rev-vdW-DF2 made the structures and vibrations, from starts that learned potentials proposed, and r²SCAN+rVV10, optB88-vdW and RPBE are single points on those structures. optB88-vdW is close kin to rev-vdW-DF2, so their agreement shows little, and RPBE has no dispersion, so it binds large fragments too weakly. A star marks what is adsorbed. Each fragment is alone in its cell on a clean face, where a film that grows is crowded and rough. Energies are electronic, with no zero-point energy unless they say so. The slab is Ta27Si60, with its lowest 45 atoms held, in a cell of 1.53 nm² by 25 Å, with a dipole correction. Its k-mesh is 2×2 shifted for structures and 3×3 shifted for energies, which are extrapolated from a Gaussian smearing of 0.2 eV. Each energy had a search for lower electronic states. rev-vdW-DF2's also tested for a magnet, and the other methods have spin only where it found one. Wavenumbers are with the slab held still, so by the reduced mass the stretch of a bond to one of its atoms is too low, by up to about half where that atom is much the lighter. Reactants and products are each at their lowest found, and apart, from runs that aren't among those timed here. For a metal complex that any cycle doses, a whole silane, H2, O2, O3 and N2O, that is only among the forms in which it lands from the gas. Free molecules and solids were relaxed in rev-vdW-DF2 too, in cells and meshes of their own, and each method has one cutoff for them and the slab. Atoms count as bonded within 1.22 times the sum of their covalent radii plus 0.1 Å, and hollows of different stacking aren't told apart.", "search": "The learned potential PET-MAD began 18 scans and 40 guesses with the bonds half made, and refined the lowest, which it also tried at 24 other places. Another learned potential climbed from 32 copies of the lowest tops. DFT tried 4 of the lowest paths, and a lower one may exist. Moves between sites and conformers are taken to be faster than the step. One calculator jumped between all these structures, which is the likely cause of any warning on its trajectory's energy.", "known_errors": ["Against 15 barriers of small molecules on Ru, Rh, Ir and NiAl, derived from measurements (three are those of functionals that match molecular beams, one of them RPBE), the mean absolute error was 0.41 eV (46% of the mean size) in rev-vdW-DF2, 0.50 (55%) in r²SCAN+rVV10, 0.35 (39%) in optB88-vdW and 0.16 (18%) in RPBE. On average rev-vdW-DF2 put the 7 from the gas 0.56 eV (77%) too low, the 5 splittings on the surface 0.29 eV (31%) too low and the 3 recombinations 0.28 eV (22%) too high. In rev-vdW-DF2, 29 differences between them of over 0.2 eV (0.87 on average) were 58% off, and 86% had the right sign. So rev-vdW-DF2 missed our pass mark (0.2 eV and 25%, with differences under 50% off and 85% right in sign). RPBE met it. Trends between faces are barely tested. No measured case had a halogen, a precursor or a large ligand, or was on Mo or a silicide.", "A random 162 steps were searched again on PET-MAD alone, about three times as hard and from another seed. In rev-vdW-DF2 its top was over 0.1 eV lower (about 14% of a typical barrier) in 24, and that much higher in 11. Only 10 of the lower ones were converged saddles that lead to the products, and those were at most 0.5 eV lower.", "As a test of the program alone, VASP made r²SCAN+rVV10 single points on the same structures for 1099 steps of smaller fragments without spin. Its barriers differed from our DFT code's by a mean 0.004 eV (0.6% of their mean size), and by at most 0.03."], "outcome": "The top is a saddle that was converged on DFT's forces, with a negative curvature along its mode. DFT relaxations from its two sides gave the structures before and after it. Those could stop at 0.05 eV/Å, so either may be a shelf and no true minimum.", "top_above_the_reactants_eV": {"rev-vdW-DF2": 0.3, "r²SCAN+rVV10": 0.37, "optB88-vdW": 0.31, "RPBE": 0.34, "range": "0.07 eV, 21% of their mean size (0.07 eV without RPBE)"}, "top_above_the_free_molecule_eV": {"rev-vdW-DF2": -1.36, "r²SCAN+rVV10": -1.46, "optB88-vdW": -1.17, "RPBE": -0.17, "range": "1.29 eV, 124% of their mean size (0.29 eV without RPBE)", "signs": "agree"}, "reaction_energy_eV": {"rev-vdW-DF2": -0.25, "r²SCAN+rVV10": -0.28, "optB88-vdW": -0.37, "RPBE": -0.17, "range": "0.20 eV, 75% of their mean size (0.12 eV without RPBE)", "signs": "agree"}, "rates": {"about": "By transition-state theory, at kT/h over the highest in free energy of the top and the two sides, with no tunnelling, diffusion or count of equivalent paths. Where two fragments meet, a constant is per site, and is to be multiplied by both coverages. The adsorbate's atoms vibrate harmonically on a rigid slab, with imaginary modes and those under 50 cm⁻¹ raised to that, which understates the entropy of what is loosely bound.", "°C": [200, 300, 400], "forward": {"rev-vdW-DF2_zero_point_change_to_the_top_eV": -0.08, "rev-vdW-DF2_prefactor_over_the_top_at_300_°C_per_s": "7.3e+12", "log10_rate_constant_per_s": {"rev-vdW-DF2": [10.4, 10.9, 11.2], "r²SCAN+rVV10": [9.7, 10.3, 10.8], "optB88-vdW": [10.4, 10.8, 11.2], "RPBE": [10.1, 10.6, 11.0], "range": [0.7, 0.6, 0.4], "range_without_RPBE": [0.7, 0.6, 0.4]}}, "backward": {"rev-vdW-DF2_zero_point_change_to_the_top_eV": -0.07, "rev-vdW-DF2_prefactor_over_the_top_at_300_°C_per_s": "5.3e+12", "log10_rate_constant_per_s": {"rev-vdW-DF2": [7.5, 8.4, 9.1], "r²SCAN+rVV10": [6.6, 7.7, 8.4], "optB88-vdW": [6.2, 7.4, 8.2], "RPBE": [8.1, 8.9, 9.5], "range": [1.9, 1.5, 1.3], "range_without_RPBE": [1.3, 1.0, 0.9]}}, "from_the_gas": {"about": "Of an ideal gas that is trapped at every collision, and then either leaves or takes this step, on 15 sites a nm².", "collisions_per_site_and_s_at_10_Pa": [9300.0, 8500.0, 7800.0], "log10_chance_per_collision": {"rev-vdW-DF2": [0.0, 0.0, 0.0], "r²SCAN+rVV10": [0.0, 0.0, 0.0], "optB88-vdW": [0.0, 0.0, 0.0], "RPBE": [-4.1, -4.4, -4.6], "range": [4.1, 4.4, 4.6], "range_without_RPBE": [0.0, 0.0, 0.0]}}}, "in_rev-vdW-DF2": {"apart": {"SiH3N(CH3)2*": "N to 1 Si; Si to 1 Si and 2 Ta; H to 1 Ta (×2)", "N(CH3)2*": "N to 1 Si and 1 Ta", "SiH3*": "Si to 1 Si and 1 Ta; H to 1 Ta"}, "along_the_path": {"before": {"eV_against_the_top_on_the_structures_mesh": -0.04, "parting_N5–Si10_Å": 2.1, "bonded": "N to 1 Si; Si to 2 Si and 2 Ta; H to 1 Ta (×2)"}, "top": {"eV_against_the_top_on_the_structures_mesh": 0.0, "parting_N5–Si10_Å": 2.57, "bonded": "N to 1 Si; Si to 2 Si and 2 Ta; H to 1 Ta (×2)"}, "after": {"eV_against_the_top_on_the_structures_mesh": 0.0, "parting_N5–Si10_Å": 2.74, "bonded": "N to 1 Si; Si to 2 Si and 2 Ta; H to 1 Ta (×2)"}}, "at_the_top": {"bonds_to_the_slab_Å": {"N5–Si(s)": [1.79], "Si10–Si(s)": [2.52, 2.67], "Si10–Ta(s)": [2.63, 2.72], "H11–Ta(s)": [1.91], "H13–Ta(s)": [1.89]}, "own_bonds_Å": {"C1–N5": 1.46, "N5–C6": 1.46, "Si10–H11": 1.76, "Si10–H12": 1.5, "Si10–H13": 1.74}, "bader_charge_e": -1.08, "bader_charges_e": {"C1": 0.33, "N5": -1.4, "C6": 0.32, "Si10": 1.28}, "work_function_eV": {"clean": 4.94, "with_it": 4.42}, "d_band_centre_of_the_bonded_atoms_when_clean_eV": 0.62, "largest_move_of_a_slab_atom_Å": 0.2, "wavenumbers_cm-1": "39 87 126 175 189 216 232 262 284 288 322 501 519 589 616 722 910 922 1031 1063 1065 1111 1141 1224 1381 1402 1408 1424 1428 1445 1449 1495 2117 2876 2888 2935 2943 2970 3007", "structure_Å": "C1 0.00 0.00 2.15; H2 -1.08 0.25 2.20; H3 0.10 -0.97 1.63; H4 0.38 -0.11 3.18; N5 0.75 1.03 1.45; C6 0.78 2.29 2.20; H7 1.24 2.11 3.19; H8 -0.24 2.68 2.36; H9 1.36 3.04 1.66; Si10 3.17 0.30 1.01; H11 3.38 2.04 0.86; H12 3.16 0.38 2.50; H13 4.78 -0.35 1.15; Si(s) 0.98 1.04 -0.33; Ta(s) 3.47 2.05 -1.05; Ta(s) 4.87 -0.75 -0.70; Si(s) 2.43 -1.89 0.00"}}, "doubts": ["Some of these results are doubtful; see the notes after them."], "notes_on_the_results": {"doubts": ["On a rigid slab the saddle has no imaginary mode, so its lowest one is left out of the rates."]}, "run_times": ["a search for a fragment's poses with the learned potential PET-MAD (100 atoms): 940 s on 16 vCPUs (AMD EPYC).", "a search for a step's saddles with the learned potential PET-MAD (100 atoms): 526 s on 16 vCPUs (AMD EPYC).", "rev-vdW-DF2 search for a saddle and its ends in our DFT code, with the learned potential PET-MAD choosing the steps, 2 runs (100 atoms): 1,360 to 1,510 s each on 16 vCPUs (AMD EPYC, Intel Xeon).", "rev-vdW-DF2 relaxation of a slab in our DFT code (87 atoms): 36 s on 16 vCPUs (AMD EPYC).", "rev-vdW-DF2 single point on a slab in our DFT code, with a search for lower electronic states, 3 runs (87 to 100 atoms): 24 to 328 s each on 16 vCPUs (AMD EPYC).", "r²SCAN+rVV10 single point on a slab in our DFT code, with a search for lower electronic states, 2 runs (87 to 100 atoms): 135 to 458 s each on 16 vCPUs (AMD EPYC, Intel Xeon).", "optB88-vdW single point on a slab in our DFT code, with a search for lower electronic states, 2 runs (87 to 100 atoms): 43 to 80 s each on 16 vCPUs (AMD EPYC).", "RPBE single point on a slab in our DFT code, with a search for lower electronic states, 2 runs (87 to 100 atoms): 48 to 57 s each on 16 vCPUs (AMD EPYC).", "searches for saddles and their ends with a learned potential, and not DFT (100 atoms): 9 s on one shared H100.", "rev-vdW-DF2 force constants of an adsorbate by finite differences in our DFT code, 3 runs (100 atoms): 547 to 1,384 s each on 16 vCPUs (AMD EPYC, Intel Xeon)."]}